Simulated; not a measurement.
{"formula": "Sr6Pd2O", "space_group": "P2_1/c", "property": "Bader charges", "method": {"name": "r²SCAN, with Bader's analysis of the density", "program": "our DFT code", "known_error": "In our tests on over 100 crystals, our DFT code's and VASP's mean charges of an element differed by 0.01 e in the median, and by about 0.3 e at most, in perchlorates, where our DFT code's match a calculation with all the electrons."}, "notes": ["Sites are numbered by element in the order of the structure's list, and are given only where an element's atoms differ by 0.05 e or more.", "A Bader charge is not an oxidation state: in a salt it's usually smaller, and in an alloy it also counts how the atoms share the space.", "Our own script averages the atoms' charges, and gives any maximum of the density on a bond between two like atoms of a non-metal or metalloid to those atoms.", "Electrons between the atoms, as in an electride, count as an atom's unless the density has a maximum there."], "structure": {"cell": {"a": 7.082, "b": 7.94, "c": 12.343, "beta": 123.63}, "sites": [["Sr", "4e", 0.1068, 0.0397, 0.2344], ["Sr", "4e", 0.2233, 0.6959, 0.0655], ["Sr", "4e", 0.3637, 0.1604, 0.0609], ["Pd", "4e", 0.2948, 0.1081, 0.7556], ["O", "2a", 0, 0, 0]], "relaxed_in": "r²SCAN", "starting_structure": "a calculated one from the Alexandria database"}, "values": {"mean_charges_e": {"Sr": 1.13, "Pd": -2.59, "O": -1.58}, "charges_of_unlike_sites_e": {"Sr1": 1.11, "Sr2": 1.1, "Sr3": 1.17}, "mean_basin_volumes_Å3": {"Sr": 26.2, "Pd": 56.5, "O": 18.5}}, "ground_state": {"method": "r²SCAN", "program": "our DFT code", "energy_above_hull_meV_per_atom": 57, "magnetic_order": "none"}, "run_times": {"this_property": ["Our DFT code, r²SCAN single point with Bader charges (18 atoms, 160 k-points): 36 s on 16 vCPUs (Intel Xeon)."]}}